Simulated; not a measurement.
{"formula": "SmRhSi3", "space_group": "I4mm", "property": "surface energy and work function", "of": {"face": "(1 0 0)", "termination": "SmRhSi3, with SmRhSi3 at 2.10 Å beneath it as cut"}, "method": {"name": "r²SCAN on a slab", "program": "our DFT code", "known_error": "In our r²SCAN tests, work functions were 0.2 eV too low on average and up to 0.7 (37 faces of 16 crystals), and five elements' mean surface energies within 21% of measurement; compounds' are untested."}, "notes": ["The surface stress is rough: in our test on one face of a metal, it went from 0.8 to 1.9 N/m with the mesh and the thickness.", "The cut breaks 19.5 Sm–Si (3.08 to 3.33 Å), 9.8 Sm–Rh (3.33 Å), 4.9 Rh–Si (2.36 Å) and 4.9 Si–Si (2.56 Å) bonds per nm², for the two new faces together.", "The slab is bare and stoichiometric. A learned potential (PET-OMat) chose its cut and starting positions, from which r²SCAN relaxed it. A reconstruction may have been missed, and no other thickness was tried.", "The remaining notes are on the crystal's structure and ground state.", "Sm is calculated as trivalent, with its 4f electrons held in the core, so their moment and levels are left out. Its PAW file is pslibrary's, regenerated with an added f projector that was set by agreement with VASP."], "values": {"surface_energy_J_per_m2": 1.23, "work_function_eV": 4.05, "tensile_surface_stress_averaged_over_directions_N_per_m": 2.3, "outer_atoms_move_out_from_slab_middle_A": {"Sm": -0.2, "Si": -0.01, "Rh": -0.06}}, "structure": {"cell": {"a": 4.197, "c": 9.775}, "sites": [["Sm", "2a", 0, 0, 0], ["Rh", "2a", 0, 0, 0.3454], ["Si", "2a", 0, 0, 0.5849], ["Si", "4b", 0, 0.5, 0.2357]], "relaxed_in": "r²SCAN", "starting_structure": "a calculated one from the Materials Project", "slab": {"atoms": 30, "thickness_A": 12.6, "surface_cell": {"a": 4.2, "b": 9.78, "gamma": 90.0}}}, "ground_state": {"method": "r²SCAN", "program": "our DFT code", "energy_above_hull_meV_per_atom": 0, "magnetic_order_without_4f_moments": "none"}, "run_times": {"this_property": ["The learned potential PET-OMat, first guess at the structure, which DFT may not use (5 atoms): 9 s on 4 vCPUs (AMD EPYC).", "The learned potential PET-OMat, screening and relaxations of candidate slabs, 3 runs (at most 112 atoms): from 37 s (1 face) to 3.8 min (12 faces) on 16 vCPUs (AMD EPYC), summing to 5.3 min.", "Our DFT code, r²SCAN relaxation in a fixed cell, 4 runs (cell with vacuum): from 10 s (15 atoms, 81 k-points, 5 steps) to 74 s (40 atoms, 35 k-points, 5 steps) on 16 vCPUs, summing to 2.3 min.", "Our DFT code, r²SCAN single point, 5 runs: from 24 s (30 atoms, 78 k-points, cell with vacuum) to 88 s (40 atoms, 70 k-points, cell with vacuum) on 16 vCPUs, summing to 3.3 min.", "Our DFT code, r²SCAN single point, 3 runs: from 66 s (15 atoms, 169 k-points, cell with vacuum) to 1.7 min (5 atoms, 2,873 k-points) on 4 vCPUs (Intel Xeon), summing to 4.3 min.", "Together these used 3.2 vCPU-hours.", "These runs were for 4 cuts of its faces together."]}}